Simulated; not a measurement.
{"film": "amorphous In–Ga–Zn oxide (In:Ga:Zn = 2:1:2)", "defect": "one added H", "method": "Plane-wave PAW DFT in VASP 6.6.1, with the potentials In_d, Ga_d_GW, Zn, O and H, at 450 eV, in a periodic amorphous cell of about 72 metal atoms, made self-consistent at the one k-point (¼, ¼, ¼). Each run begins with a rough one in PBEsol, which in a charged cell gives a BRMIX warning, as it starts from neutral atoms. Every run is a single point at a structure that r²SCAN relaxed in our DFT code, in a cell that a learned potential had quenched. A defect's structure is a minimum from a search about one site. It needn't be the lowest there, nor its charge the stable one. The cell has one defect for about 100 O, and a uniform background cancels any charge. Its O are matched to the perfect film's by the least movement, which also names any vacant site, and a distance from the defect is from the nearest of that site and its H. r²SCAN and LAK are meta-GGAs, and HSE06 is a screened hybrid. A shift is a core electron's binding energy, as XPS sees it, less its element's mean in the perfect cell. An initial-state shift has no hole, and is that of the depth of r²SCAN's 1s level, for the metals too. A shift with the hole comes from the cost in total energy of taking an electron from one atom's O 1s, In 3d, Ga 2p or Zn 2p shell and out of the cell, while the valence electrons relax, without spin, and the atoms and the other core electrons are held. That cost less the 1s level's depth is set against its mean over eight O, or two atoms of that metal, drawn at random from the perfect cell, and the difference is added to the initial-state shift. A defect's cell is aligned with the perfect one on the levels of the half of the atoms that lie furthest from the defect. The atoms described are any hydroxyl's O, the nearest metal to any H on metal and, where electrons are trapped, the nearby metal or pair of metals whose spheres gain most s electrons in r²SCAN. Beside an H, those must also match the metals that hold the electrons in our DFT code. If that leaves no O or no metal, the most changed one is added, which is that within 4 Å whose 1s level the defect moves most, up or down. In, Ga and Zn count as bonded to O within 2.65, 2.35 and 2.5 Å, and to H within 2.45, 2.2 and 2.25, and H to O within 1.3.", "film's_making": "The film is modelled by 7 cubic, periodic and stoichiometric cells of 161 atoms, with no surface and no hydrogen of their own. A learned potential cooled each from a melt, at 10 K/ps from 1,900 to 700 K, at no pressure. 1 more of this film's cells was dropped for beginning to crystallise. r²SCAN relaxed the cells to zero pressure, though a cube keeps a shear stress of about 1 GPa, and aged them: it put a vacancy (neutral, and +2) or a proton at each O, or a hydride beside each metal atom, relaxed, undid that and relaxed again, and kept any form that was over 0.04 eV lower with no O–O or metal–metal bond. A wider search can still find lower ones. A sputtered or ALD film isn't made so, and its structure may differ.", "known_errors": "An initial-state shift can have the wrong sign beside a defect: in our first 450 or so defects, r²SCAN's hole added 0.4 to 1.0 eV at a hydroxyl, and took 0.3 to 1.0 eV from a metal with trapped electrons, 0.2 ± 0.1 from a hydride's metal and 0.1 ± 0.2 from an O beside a vacancy. Beside a charged defect that was alone, with no free carriers, the shifts would be roughly 0.2 eV higher for each positive charge and lower for each negative one, which can be 100% of them, and that isn't added. The few drawn atoms leave the zero of the shifts with a hole unsure by about 0.04 eV, or 8% of a shift of 0.5 eV. In five defects' cells, a cutoff of 600 eV or four k-points moved r²SCAN's shifts by at most 0.01 eV, or 2% of their mean size. Between gases, such shifts were within about 5% of those of PySCF with all electrons, though each metal had only two or three gases. No larger cell was tried, and no second code has repeated a film.", "lab_check": "Against hydroxyls' measured O 1s shifts in eight crystalline hydroxides and oxyhydroxides, r²SCAN's were 14% (0.16 eV) off on average, mostly too small, which passes our bar of 25%. LAK's and HSE06's were 12% off. In amorphous InGaZnO₄, ZnGa₂O₄ and ZnAl₂O₄, seven separations of O 1s from a metal's line, less the same in that metal's own oxide, were 92% (0.23 eV) off in r²SCAN, which misses that bar, though the sources themselves scatter by 0.1 to 0.3 eV. The shifts of metal–metal bonds in GaSe and InSe had the right sign and were 33% too small, but are too few for a test. No shift at a vacancy or a hydride was checked.", "series": "XPS shifts: added H atoms in amorphous In–Ga–Zn oxide (In:Ga:Zn = 2:1:2)", "cell": {"name": "cell 2, site 87", "atoms_with_no_defect": "In28 Ga14 Zn28 O91", "side_Å": 12.71, "film's_density_g/cm³": 6.03}, "charge": "−1", "hydrogen_is": "a hydroxyl", "atoms_within_4_Å_of_the_defect_or_described_below,_by_their_numbers_in_this_cell,_xyz_in_Å": "H 161: 0.00 0.00 0.00; O 122: -0.66 -0.71 -0.30; O 82: 0.78 0.85 1.09; Zn 42: 0.36 -2.35 0.35; In 16: -2.42 0.42 0.60; Zn 67: -1.25 -1.32 -2.02; Zn 53: 2.57 -0.09 0.93; O 81: 1.51 -1.60 1.72; In 21: 0.01 -0.10 2.87; Zn 46: 0.18 2.70 1.03; O 72: -1.85 -0.94 2.12; O 149: -2.30 1.63 -1.12; O 111: -1.76 2.41 1.34; Zn 65: -0.73 2.59 -1.91; O 76: 0.82 3.35 -0.74; O 141: -0.27 -0.92 -3.57; O 96: 1.33 -3.49 -0.78; Zn 57: 1.30 0.21 -3.60; O 121: 0.11 1.80 -3.42; O 71: -0.98 -3.65 1.06; O 80: 3.82 -0.86 -0.31; In 1: 3.39 -0.01 -2.18", "about_this_form": ["Its H is bonded as at charge +1, and metals nearby trap the two further electrons. Except in Ga-rich films with no In, such forms nearly always lie over their site's form at +1 in HSE06, even with the Fermi level at the conduction edge.", "The film doesn't go back once this defect is undone, so its changes include a lasting rearrangement."], "atoms": [{"line": "O 1s of atom 122", "is": "a hydroxyl's O", "neighbours_(and_how_many_O_each_metal_has)": "Zn at 1.91 Å (4 O), Zn at 2.03 Å (4 O), In at 2.28 Å (6 O); H at 1.017 Å", "from_the_defect_Å": 1.02, "in_the_perfect_film": "Zn at 1.96 Å (4 O), Zn at 1.96 Å (4 O), Zn at 2.13 Å (4 O), In at 2.13 Å (6 O)", "moved_from_there_Å": 0.38, "initial-state_shift_in_r²SCAN_eV": 1.0, "of_which_the_change_from_the_perfect_film_eV": 1.12, "shift_with_the_hole_eV": {"r²SCAN": 1.58, "LAK": 1.68, "HSE06": 1.61}}, {"line": "In 3d of atom 1", "is": "a metal with a share of the trapped electrons", "neighbours": "O at 2.10, 2.14 and 2.14 Å; nearest metal Zn at 2.54 Å", "from_the_defect_Å": 4.03, "in_the_perfect_film": "O at 2.02, 2.05, 2.08 and 2.17 Å; nearest metal Zn at 3.09 Å", "moved_from_there_Å": 0.89, "s_electrons_gained_in_r²SCAN": 0.13, "initial-state_shift_in_r²SCAN_eV": -0.11, "of_which_the_change_from_the_perfect_film_eV": -0.04, "shift_with_the_hole_eV": {"r²SCAN": -0.52, "LAK": -0.58, "HSE06": -0.58}}, {"line": "Zn 2p of atom 57", "is": "a metal with a share of the trapped electrons", "neighbours": "O at 1.94, 1.99 and 2.17 Å; nearest metal In at 2.54 Å", "from_the_defect_Å": 3.84, "in_the_perfect_film": "O at 1.87, 1.94, 2.01 and 2.13 Å; nearest metal Zn at 2.76 Å", "moved_from_there_Å": 1.75, "s_electrons_gained_in_r²SCAN": 0.07, "initial-state_shift_in_r²SCAN_eV": 0.58, "of_which_the_change_from_the_perfect_film_eV": 0.56, "shift_with_the_hole_eV": {"r²SCAN": -0.08, "LAK": -0.18, "HSE06": -0.12}}], "other_atoms_within_4_Å": {"columns": "the atom (and its neighbours), its distance from the defect in Å, its initial-state shift in r²SCAN, and the change in that from the perfect film, in eV", "rows": ["O 82 (InZn2, was InGaZn2) 1.59 0.01 0.62", "Zn 42 (4 O) 2.40 0.04 -0.02", "In 16 (6 O) 2.53 0.59 0.49", "Zn 67 (4 O) 2.72 -0.02 0.18", "Zn 53 (4 O, was 5 O) 2.74 0.41 1.02", "O 81 (InGaZn2, was GaZn2) 2.80 0.26 0.65", "In 21 (6 O, was 5 O) 2.87 0.04 0.19", "Zn 46 (4 O) 2.90 0.23 0.22", "O 72 (In3Ga) 2.97 0.28 0.10", "O 149 (In2GaZn) 3.04 0.15 0.34", "O 111 (In2Zn2) 3.27 0.59 0.23", "Zn 65 (4 O) 3.30 0.60 0.17", "O 76 (InZn3) 3.52 0.81 0.42", "O 141 (InZn3) 3.69 -0.22 0.07", "O 96 (In2Zn, was InZn3) 3.82 -0.84 -0.76", "O 121 (Zn4) 3.86 -0.08 0.09", "O 71 (InGaZn2) 3.93 0.33 0.31", "O 80 (In2Zn) 3.93 -0.33 0.57"]}, "initial-state_shifts_in_r²SCAN_of_the_cell's_90_O_other_than_a_hydroxyl's": {"mean_change_from_the_perfect_film_of_the_11_within_4_Å_eV": 0.24, "greatest_eV": {"here": 0.97, "at_the_same_sites_in_the_perfect_film": 0.9}, "number_over_+0.8_eV": {"here": 4, "at_the_same_sites_in_the_perfect_film": 1}}, "rough_addition_to_the_shifts_beside_the_defect_if_it_were_alone,_with_no_background_or_free_carriers,_as_a_point_charge_in_the_film's_calculated_static_permittivity_eV": -0.2, "mean_seconds_for_one_hole_on_16_vCPUs,_with_the_last_two_starting_from_r²SCAN's_orbitals": {"the start in PBEsol": 202, "r²SCAN": 303, "LAK": 419, "HSE06": 2421}, "run_times": ["r²SCAN ground state, with core levels and field gradients, in VASP, 2 runs (161 to 162 atoms): 639 to 666 s each on 16 vCPUs (AMD EPYC, Intel Xeon).", "single points with a core hole in r²SCAN, then LAK, then HSE06, in VASP, 3 runs (162 atoms): 3,025 to 3,727 s each on 16 vCPUs (AMD EPYC, Intel Xeon).", "LAK ground state, with core levels and field gradients, in VASP (162 atoms): 693 s on 16 vCPUs (AMD EPYC).", "HSE06 ground state, with core levels and field gradients, in VASP (162 atoms): 3,727 s on 16 vCPUs (Intel Xeon)."]}